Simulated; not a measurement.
{"film": "amorphous In–Ga–Zn oxide (In:Ga:Zn = 1:1:4)", "defect": "two H in an oxygen vacancy", "method": "Plane-wave PAW DFT in VASP 6.6.1, with the potentials In_d, Ga_d_GW, Zn, O and H, at 450 eV, in a periodic amorphous cell of about 72 metal atoms, made self-consistent at the one k-point (¼, ¼, ¼). Each run begins with a rough one in PBEsol, which in a charged cell gives a BRMIX warning, as it starts from neutral atoms. Every run is a single point at a structure that r²SCAN relaxed in our DFT code, in a cell that a learned potential had quenched. A defect's structure is a minimum from a search about one site. It needn't be the lowest there, nor its charge the stable one. The cell has one defect for about 100 O, and a uniform background cancels any charge. Its O are matched to the perfect film's by the least movement, which also names any vacant site, and a distance from the defect is from the nearest of that site and its H. r²SCAN and LAK are meta-GGAs, and HSE06 is a screened hybrid. A shift is a core electron's binding energy, as XPS sees it, less its element's mean in the perfect cell. An initial-state shift has no hole, and is that of the depth of r²SCAN's 1s level, for the metals too. A shift with the hole comes from the cost in total energy of taking an electron from one atom's O 1s, In 3d, Ga 2p or Zn 2p shell and out of the cell, while the valence electrons relax, without spin, and the atoms and the other core electrons are held. That cost less the 1s level's depth is set against its mean over eight O, or two atoms of that metal, drawn at random from the perfect cell, and the difference is added to the initial-state shift. A defect's cell is aligned with the perfect one on the levels of the half of the atoms that lie furthest from the defect. The atoms described are any hydroxyl's O, the nearest metal to any H on metal and, where electrons are trapped, the nearby metal or pair of metals whose spheres gain most s electrons in r²SCAN. Beside an H, those must also match the metals that hold the electrons in our DFT code. If that leaves no O or no metal, the most changed one is added, which is that within 4 Å whose 1s level the defect moves most, up or down. In, Ga and Zn count as bonded to O within 2.65, 2.35 and 2.5 Å, and to H within 2.45, 2.2 and 2.25, and H to O within 1.3.", "film's_making": "The film is modelled by 6 cubic, periodic and stoichiometric cells of 156 atoms, with no surface and no hydrogen of their own. A learned potential cooled each from a melt, at 10 K/ps from 1,900 to 700 K, at no pressure. 2 more of this film's cells were dropped for beginning to crystallise. r²SCAN relaxed the cells to zero pressure, though a cube keeps a shear stress of about 1 GPa, and aged them: it put a vacancy (neutral, and +2) or a proton at each O, or a hydride beside each metal atom, relaxed, undid that and relaxed again, and kept any form that was over 0.04 eV lower with no O–O or metal–metal bond. A wider search can still find lower ones. A sputtered or ALD film isn't made so, and its structure may differ.", "known_errors": "An initial-state shift can have the wrong sign beside a defect: in our first 450 or so defects, r²SCAN's hole added 0.4 to 1.0 eV at a hydroxyl, and took 0.3 to 1.0 eV from a metal with trapped electrons, 0.2 ± 0.1 from a hydride's metal and 0.1 ± 0.2 from an O beside a vacancy. Beside a charged defect that was alone, with no free carriers, the shifts would be roughly 0.2 eV higher for each positive charge and lower for each negative one, which can be 100% of them, and that isn't added. The few drawn atoms leave the zero of the shifts with a hole unsure by about 0.04 eV, or 8% of a shift of 0.5 eV. In five defects' cells, a cutoff of 600 eV or four k-points moved r²SCAN's shifts by at most 0.01 eV, or 2% of their mean size. Between gases, such shifts were within about 5% of those of PySCF with all electrons, though each metal had only two or three gases. No larger cell was tried, and no second code has repeated a film.", "lab_check": "Against hydroxyls' measured O 1s shifts in eight crystalline hydroxides and oxyhydroxides, r²SCAN's were 14% (0.16 eV) off on average, mostly too small, which passes our bar of 25%. LAK's and HSE06's were 12% off. In amorphous InGaZnO₄, ZnGa₂O₄ and ZnAl₂O₄, seven separations of O 1s from a metal's line, less the same in that metal's own oxide, were 92% (0.23 eV) off in r²SCAN, which misses that bar, though the sources themselves scatter by 0.1 to 0.3 eV. The shifts of metal–metal bonds in GaSe and InSe had the right sign and were 33% too small, but are too few for a test. No shift at a vacancy or a hydride was checked.", "series": "XPS shifts: pairs of H in oxygen vacancies in amorphous In–Ga–Zn oxide (In:Ga:Zn = 1:1:4)", "cell": {"name": "cell 3, site 145", "atoms_with_no_defect": "In12 Ga12 Zn48 O84", "side_Å": 12.46, "film's_density_g/cm³": 5.7}, "charge": "+2", "hydrogen_is": "one H on metal and a hydroxyl", "metals_about_the_vacant_site_in_the_perfect_film": "GaZn2", "atoms_within_4_Å_of_the_defect_or_described_below,_by_their_numbers_in_this_cell,_xyz_in_Å": "the vacant site: 0.11 -0.04 0.19; H 155: 0.00 0.00 0.00; H 156: 1.13 -1.90 1.07; O 153: 1.92 -2.25 1.51; Ga 12: -1.67 -0.27 0.13; Zn 68: 0.81 0.78 -1.34; O 134: -0.59 -2.98 0.77; Zn 42: 0.87 -4.14 1.33; Zn 46: 2.06 -1.39 3.32; Zn 58: 3.61 -1.88 0.48; O 86: -2.39 1.36 -0.25; Zn 27: 0.92 1.31 2.58; O 116: -2.22 -1.35 -1.24; O 77: -2.29 -0.98 1.72; O 92: 0.44 -0.27 3.58; O 112: -0.94 1.93 2.31; O 141: 1.90 -0.47 -2.47; O 72: 0.19 -4.08 3.16; O 106: -0.29 1.10 -2.96; In 7: -1.48 -2.87 2.64; Zn 63: -1.56 -0.37 -2.78; O 73: 2.32 1.93 -1.15; Zn 49: -1.12 -3.03 -1.01; Ga 18: -1.63 2.73 0.79; O 79: 3.34 -2.95 -1.12; O 89: 2.27 2.14 1.68; Zn 48: -1.57 0.21 3.17; O 111: 4.16 -0.11 0.14; Zn 66: 1.97 -2.38 -2.48; O 138: 3.89 -0.57 3.11; Zn 45: 2.81 -4.71 -0.63; O 117: -0.40 3.71 -0.14; O 98: 0.33 -3.44 -2.26; O 150: 1.17 -5.53 0.08; O 144: 4.88 -2.85 1.72", "atoms": [{"line": "O 1s of atom 153", "is": "a hydroxyl's O", "neighbours_(and_how_many_O_each_metal_has)": "Zn at 2.01 Å (4 O), Zn at 2.02 Å (4 O), Zn at 2.17 Å (4 O); H at 0.974 Å", "from_the_defect_Å": 0.97, "in_the_perfect_film": "Zn at 1.94 Å (4 O), Zn at 1.94 Å (4 O), Zn at 1.94 Å (4 O), Zn at 2.27 Å (5 O)", "moved_from_there_Å": 0.67, "initial-state_shift_in_r²SCAN_eV": 1.12, "of_which_the_change_from_the_perfect_film_eV": 1.48, "shift_with_the_hole_eV": {"r²SCAN": 1.75, "LAK": 1.88, "HSE06": 1.79}}, {"line": "Ga 2p of atom 12", "is": "the nearest metal to an H on metal", "neighbours": "O at 1.83, 1.83 and 1.85 Å; H at 1.69 Å; nearest metal Zn at 2.91 Å", "from_the_defect_Å": 1.69, "in_the_perfect_film": "O at 1.82, 1.84, 1.84 and 1.86 Å; nearest metal Zn at 2.93 Å", "moved_from_there_Å": 0.06, "initial-state_shift_in_r²SCAN_eV": 0.71, "of_which_the_change_from_the_perfect_film_eV": 0.63, "shift_with_the_hole_eV": {"r²SCAN": 0.52, "LAK": 0.52, "HSE06": 0.56}}], "other_atoms_within_4_Å": {"columns": "the atom (and its neighbours), its distance from the defect in Å, its initial-state shift in r²SCAN, and the change in that from the perfect film, in eV", "rows": ["Zn 68 (3 O and 1 H, was 4 O) 1.75 0.78 0.96", "O 134 (InZn2) 2.06 -0.31 0.31", "Zn 42 (4 O) 2.27 0.37 0.65", "Zn 46 (4 O) 2.49 0.60 0.28", "Zn 58 (4 O) 2.55 -0.20 0.21", "O 86 (Ga2Zn) 2.77 0.21 0.07", "Zn 27 (4 O) 2.87 0.59 0.68", "O 116 (InGaZn2) 2.88 0.45 -0.03", "O 77 (InGaZn2) 3.00 0.88 0.13", "O 92 (Zn4) 3.06 0.63 0.22", "O 112 (GaZn3) 3.08 0.42 0.16", "O 141 (Zn4) 3.15 -0.17 0.16", "O 72 (InZn3) 3.16 0.13 0.36", "O 106 (Zn4) 3.17 0.10 0.09", "In 7 (5 O) 3.19 0.21 0.22", "Zn 63 (4 O) 3.21 0.17 -0.04", "O 73 (InGaZn2) 3.23 -0.20 0.13", "Zn 49 (4 O) 3.27 0.00 0.10", "Ga 18 (4 O) 3.27 -0.04 0.02", "O 79 (Zn4) 3.28 0.10 0.10", "O 89 (GaZn3) 3.41 -0.19 0.19", "Zn 48 (4 O) 3.43 0.51 -0.01", "O 111 (Zn4) 3.64 -0.42 0.03", "Zn 66 (4 O) 3.68 -0.14 0.04", "O 138 (GaZn3) 3.68 0.48 0.06", "Zn 45 (4 O) 3.69 0.26 0.05", "O 117 (InGaZn) 3.73 -0.14 0.07", "O 98 (InZn3) 3.76 0.40 0.00", "O 150 (Zn4) 3.77 0.37 0.28", "O 144 (InZn3) 3.92 0.46 0.41"]}, "initial-state_shifts_in_r²SCAN_of_the_cell's_82_O_other_than_a_hydroxyl's": {"mean_change_from_the_perfect_film_of_the_18_within_4_Å_eV": 0.15, "greatest_eV": {"here": 0.88, "at_the_same_sites_in_the_perfect_film": 0.78}, "number_over_+0.8_eV": {"here": 1, "at_the_same_sites_in_the_perfect_film": 0}}, "rough_addition_to_the_shifts_beside_the_defect_if_it_were_alone,_with_no_background_or_free_carriers,_as_a_point_charge_in_the_film's_calculated_static_permittivity_eV": 0.45, "mean_seconds_for_one_hole_on_16_vCPUs,_with_the_last_two_starting_from_r²SCAN's_orbitals": {"the start in PBEsol": 295, "r²SCAN": 484, "LAK": 408, "HSE06": 3166}, "run_times": ["r²SCAN ground state, with core levels and field gradients, in VASP, 2 runs (156 to 157 atoms): 456 to 727 s each on 16 vCPUs (AMD EPYC, Intel Xeon).", "single points with a core hole in r²SCAN, then LAK, then HSE06, in VASP, 2 runs (157 atoms): 4,300 to 4,409 s each on 16 vCPUs (AMD EPYC).", "LAK ground state, with core levels and field gradients, in VASP (157 atoms): 772 s on 16 vCPUs (Intel Xeon).", "HSE06 ground state, with core levels and field gradients, in VASP (157 atoms): 2,465 s on 16 vCPUs (AMD EPYC)."]}